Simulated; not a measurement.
{"formula": "BiTeCl", "space_group": "P6_3mc", "property": "Seebeck coefficient against doping and temperature", "of": {"carriers": "electrons"}, "method": {"name": "Boltzmann equation at a constant relaxation time, on r²SCAN's bands with spin–orbit coupling and without rVV10", "program": "The DFT code and BoltzTraP2 26.3.1", "known_error": "In our tests on 18 doped crystals with gaps under 1 eV in r²SCAN, it missed 76 measured coefficients by 24 μV/K in the median, and nine in ten by under 100. Our checks add no k-points between the lines that a note describes, so a value can occasionally be off by several times what they show, above all where many bands cross near an edge, as in a supercell."}, "notes": ["Each mass is that of one parabolic band with as many electrons and the same conductivity or Seebeck coefficient. Those are of the electrons alone, and count the undoped crystal's own among them.", "The values without an axis are for grains of all orientations side by side.", "While one sign of carrier conducts, the coefficient depends on how the relaxation time changes with energy, and not on its length. The second set of values has scattering in proportion to the density of states, which in doped crystals missed measurements by more, nearly always falling short, and sometimes had the wrong sign.", "The highest power factor is sought among the dopings of 10¹⁷ to 10²¹ per cm³ that give the coefficient the carriers' own sign, and leave the Fermi level within 0.5 eV of the gap.", "Doping only moves the Fermi level in the static crystal's bands, which is crude at 10²¹ per cm³. Phonon drag and polarons are left out, and whether the crystal can be so doped or so heated isn't calculated.", "The remaining notes are on the crystal's structure and ground state.", "Without spin–orbit coupling, the gap in r²SCAN+rVV10 of a compound of Pb, Bi or Po can be far wider than the real one, as it is in PbTe and Bi₂Te₃.", "With spin–orbit coupling a gap in r²SCAN+rVV10 is usually too narrow, so it needn't be nearer the real one than the gap without."], "caution": "Some of these results are doubtful; see the notes after them.", "structure": {"cell": {"a": 4.257, "c": 12.628}, "sites": [["Bi", "2b", "1/3", "2/3", 0], ["Te", "2b", "1/3", "2/3", 0.3619], ["Cl", "2a", 0, 0, 0.1324]], "relaxed_in": "r²SCAN+rVV10", "starting_structure": "a calculated one from the Materials Project"}, "values": {"net_doping_per_cm3": [1e+18, 1e+19, 1e+20, 1e+21], "seebeck_coefficient_microvolt_per_K": {"300 K": [-334, -153, -51, null], "600 K": [-430, -241, -98, null], "900 K": [-344, -301, -141, null]}, "seebeck_coefficient_with_scattering_by_density_of_states_microvolt_per_K": {"300 K": [-297, -111, 1, null], "600 K": [-367, -174, -21, null], "900 K": [-338, -221, -52, null]}, "seebeck_coefficient_by_axis_microvolt_per_K": {"a": {"300 K": [-336, -155, -53, null], "600 K": [-433, -244, -100, null], "900 K": [-373, -305, -143, null]}, "c": {"300 K": [-310, -124, null, null], "600 K": [-378, -194, -41, null], "900 K": [null, -239, -109, null]}}, "conductivity_over_relaxation_time_1e18_per_ohm_m_s": {"300 K": [0.11, 1.1, 9.1, null], "600 K": [0.1, 1.0, 8.2, null], "900 K": [0.15, 0.88, 7.2, null]}, "conductivity_over_relaxation_time_by_axis_1e18_per_ohm_m_s": {"a": {"300 K": [0.15, 1.5, 13, null], "600 K": [0.15, 1.4, 12, null], "900 K": [0.21, 1.3, 10, null]}, "c": {"300 K": [0.028, 0.25, 0.99, null], "600 K": [0.02, 0.18, 0.84, null], "900 K": [0.035, 0.13, 0.73, null]}}, "undoped_seebeck_coefficient_microvolt_per_K": {"300 K": -393, "600 K": -279, "900 K": -223}, "undoped_seebeck_coefficient_with_scattering_by_density_of_states_microvolt_per_K": {"300 K": -774, "600 K": -434, "900 K": -312}, "undoped_seebeck_coefficient_by_axis_microvolt_per_K": {"a": {"300 K": -525, "600 K": -359, "900 K": -281}, "c": {"300 K": 343, "600 K": 255, "900 K": 228}}, "undoped_conductivity_over_relaxation_time_1e18_per_ohm_m_s": {"300 K": 9.8e-06, "600 K": 0.0087, "900 K": 0.11}, "undoped_conductivity_over_relaxation_time_by_axis_1e18_per_ohm_m_s": {"a": {"300 K": 1.2e-05, "600 K": 0.011, "900 K": 0.14}, "c": {"300 K": 4.5e-06, "600 K": 0.0034, "900 K": 0.037}}, "undoped_carriers_of_each_sign_per_cm3": {"300 K": 60000000000000.0, "600 K": 6e+16, "900 K": 9e+17}, "fermi_level_above_the_conduction_band_bottom_eV": {"300 K": [-0.04, 0.04, 0.22, null], "600 K": [-0.13, 0.0, 0.2, null], "900 K": [-0.22, -0.07, 0.16, null]}, "conductivity_mass_in_electron_masses": {"300 K": [0.25, 0.25, 0.31, null], "600 K": [0.27, 0.27, 0.34, null], "900 K": [0.32, 0.32, 0.39, null]}, "seebeck_mass_in_electron_masses": {"300 K": [0.29, 0.29, 0.37, null], "600 K": [0.31, 0.32, 0.38, null], "900 K": [0.35, 0.35, 0.4, null]}, "highest_power_factor_over_relaxation_time_1e10_W_per_m_K2_s": {"300 K": 2.6, "600 K": 8.1, "900 K": 14}, "doping_at_that_power_factor_per_cm3": {"300 K": 2e+19, "600 K": 6e+19, "900 K": 1e+20}, "seebeck_coefficient_at_that_power_factor_microvolt_per_K": {"300 K": -125, "600 K": -121, "900 K": -137}, "gap_of_these_bands_eV": 0.61}, "ground_state": {"method": "r²SCAN+rVV10", "program": "dft", "energy_above_hull_meV_per_atom": 0, "magnetic_order": "none"}, "notes_on_the_results": {"notes": ["The undoped crystal's own electrons and holes change the coefficient by 10 μV/K or more up to 10¹⁸ per cm³ at 900 K, and the second set's often at heavier doping and lower temperature too. Those values hang on the gap, and on giving electrons and holes the same relaxation time. r²SCAN usually makes a gap too narrow. HSE06 gives these bands a gap of 0.78 eV.", "The bands have a gap of 0.61 eV, against a gap of 1.54 eV without spin–orbit coupling.", "The sums count the calculated bands' states within 1.2 eV of the band edges, with BoltzTraP2's limit on the Fermi function's argument (fd._FD_XMAX) set to 60. For the second set, our script finds the mean squared velocity at each energy in bins of 0.005 meV, on up to eight randomly shifted k-meshes.", "BoltzTraP2 interpolated the bands from 193 k-points that symmetry leaves distinct, and misses further points near the edges by about 2 meV. The crystal's lattice planes lie up to 12.6 Å apart, so each k-point near a band edge was put on a line of 12 across the zone, at right angles to those planes. As a check, the sums were repeated with lines of half as many, and with a Fourier series that is smoother from one line to the next, each time with other random shifts. That changes the given tables of Seebeck coefficients and conductivities by 4% or less, with a coefficient's size taken as at least 86 μV/K and at most 500. Any that it changes by over 5%, or doesn't give, is null, as is an axis's coefficient wherever its conductivity is. So is any mass or power factor that rests on one, or itself changes by over 10%, or whose best doping isn't settled.", "The undoped values hang on the gap, and the coefficient above all on the assumption that electrons and holes have the same relaxation time. At 300 and 600 K they hold only for a perfect crystal, since a real one's defects can outnumber so few carriers.", "A Seebeck coefficient is also null where the Fermi level would lie over 0.5 eV beyond the gap, which wasn't calculated."]}, "run_times": {"this_property": ["r²SCAN single point, 2 runs (6 atoms): 6 s (54 k-points) and 10 s (243 k-points) on 4 vCPUs (AMD EPYC).", "r²SCAN single point with band energies, 4 runs (6 atoms, 54 k-points): from 7 s (bands at 3 k-points) to 11 s (bands at 48 k-points) on 4 vCPUs (AMD EPYC), summing to 36 s.", "r²SCAN+SOC single point with band energies, 3 runs (6 atoms, 54 k-points): from 21 s (bands at 24 k-points) to 24 s (bands at 26 k-points) on 4 vCPUs (AMD EPYC), summing to 68 s.", "r²SCAN+SOC single point with band energies (6 atoms, 54 k-points, bands at 54 k-points): 16 s on 16 vCPUs (AMD EPYC).", "r²SCAN+SOC single point with band energies (6 atoms, 54 k-points, bands at 95 k-points): 65 s on 4 vCPUs (Intel Xeon).", "BoltzTraP2, band interpolation and Boltzmann transport, 3 runs (6 atoms, 12 bands): from 30 s to 42 s (both of those: 193 irreducible k-points) on 4 vCPUs (AMD EPYC), summing to 1.8 min.", "Together these used 24 vCPU-minutes."]}}